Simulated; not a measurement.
{"formula": "Sr2MgP2", "space_group": "Cmc2_1", "property": "infrared spectrum", "method": {"name": "r²SCAN+rVV10, from the harmonic vibrations at Γ and the Born charges, with the response to a field in r²SCAN", "program": "dft", "known_error": "In our tests of r²SCAN on 200 measured infrared and Raman lines of 41 crystals, half of the frequencies were within 1.6% and nine in ten within 7%, soft ones worst, but no intensity was compared with a measurement."}, "notes": ["By symmetry, the optical modes are 5A2, seen in Raman spectra alone; and 9A1 + 4B1 + 9B2, seen in both Raman and infrared spectra.", "Only a few kinds of bond are examined in naming a mode's motion, so it may also stretch others.", "The lines are at their harmonic, transverse frequencies. Stability away from Γ wasn't calculated. Intensities are areas, averaged over directions and for a mole of the formula as it's written. A relative one has the largest as 100, and is null where symmetry forbids the line. Brackets give the direction of the field that is absorbed. Only the main shares of the kinetic energy are given.", "The remaining notes are on the crystal's structure and ground state.", "The gap in r²SCAN+rVV10 is typically 20 to 30% too narrow, by our tests."], "values": {"infrared_active_lines": 22, "strongest_line_cm-1": 329, "its_intensity_km_per_mol": 444, "total_intensity_km_per_mol": 2469, "highest_polar_longitudinal_frequency_cm-1": 375, "lines": [{"frequency_cm-1": 87, "symmetry": "A2", "relative_intensity": null, "raman_active": true, "kinetic_energy": "Sr 96%"}, {"frequency_cm-1": 90, "symmetry": "B1 (∥ a)", "relative_intensity": 2, "raman_active": true, "kinetic_energy": "Sr 95%"}, {"frequency_cm-1": 95, "symmetry": "A1 (∥ c)", "relative_intensity": 0, "raman_active": true, "kinetic_energy": "Sr 79%, P 18%"}, {"frequency_cm-1": 98, "symmetry": "B2 (∥ b)", "relative_intensity": 0, "raman_active": true, "kinetic_energy": "Sr 84%"}, {"frequency_cm-1": 98, "symmetry": "A1 (∥ c)", "relative_intensity": 0, "raman_active": true, "kinetic_energy": "Sr 90%"}, {"frequency_cm-1": 114, "symmetry": "A2", "relative_intensity": null, "raman_active": true, "kinetic_energy": "Sr 98%"}, {"frequency_cm-1": 114, "symmetry": "A1 (∥ c)", "relative_intensity": 0, "raman_active": true, "kinetic_energy": "Sr 93%"}, {"frequency_cm-1": 138, "symmetry": "B2 (∥ b)", "relative_intensity": 2, "raman_active": true, "kinetic_energy": "Sr 90%"}, {"frequency_cm-1": 147, "symmetry": "B2 (∥ b)", "relative_intensity": 3, "raman_active": true, "kinetic_energy": "Sr 76%"}, {"frequency_cm-1": 165, "symmetry": "B2 (∥ b)", "relative_intensity": 74, "raman_active": true, "kinetic_energy": "P 56%, Sr 35%"}, {"frequency_cm-1": 171, "symmetry": "A2", "relative_intensity": null, "raman_active": true, "kinetic_energy": "P 59%, Mg 37%"}, {"frequency_cm-1": 179, "symmetry": "A1 (∥ c)", "relative_intensity": 26, "raman_active": true, "kinetic_energy": "Mg 35%, Sr 35%, P 30%"}, {"frequency_cm-1": 180, "symmetry": "B1 (∥ a)", "relative_intensity": 41, "raman_active": true, "kinetic_energy": "P 46%, Sr 27%, Mg 26%"}, {"frequency_cm-1": 181, "symmetry": "A1 (∥ c)", "relative_intensity": 13, "raman_active": true, "kinetic_energy": "Mg 44%, P 43%"}, {"frequency_cm-1": 205, "symmetry": "A2", "relative_intensity": null, "raman_active": true, "kinetic_energy": "P 99%"}, {"frequency_cm-1": 208, "symmetry": "A1 (∥ c)", "relative_intensity": 18, "raman_active": true, "kinetic_energy": "P 85%"}, {"frequency_cm-1": 211, "symmetry": "B2 (∥ b)", "relative_intensity": 10, "raman_active": true, "kinetic_energy": "P 40%, Mg 30%, Sr 30%"}, {"frequency_cm-1": 212, "symmetry": "B1 (∥ a)", "relative_intensity": 61, "raman_active": true, "kinetic_energy": "P 88%"}, {"frequency_cm-1": 237, "symmetry": "A1 (∥ c)", "relative_intensity": 77, "raman_active": true, "kinetic_energy": "P 72%, Mg 23%", "motion": "stretches Mg–P"}, {"frequency_cm-1": 247, "symmetry": "A1 (∥ c)", "relative_intensity": 34, "raman_active": true, "kinetic_energy": "P 83%, Mg 15%"}, {"frequency_cm-1": 247, "symmetry": "B2 (∥ b)", "relative_intensity": 16, "raman_active": true, "kinetic_energy": "P 90%"}, {"frequency_cm-1": 258, "symmetry": "B2 (∥ b)", "relative_intensity": 12, "raman_active": true, "kinetic_energy": "P 48%, Mg 40%", "motion": "stretches Mg–P"}, {"frequency_cm-1": 269, "symmetry": "B2 (∥ b)", "relative_intensity": 0, "raman_active": true, "kinetic_energy": "P 99%", "motion": "stretches Mg–P"}, {"frequency_cm-1": 292, "symmetry": "B2 (∥ b)", "relative_intensity": 54, "raman_active": true, "kinetic_energy": "Mg 78%, P 21%", "motion": "stretches Mg–P"}, {"frequency_cm-1": 314, "symmetry": "A1 (∥ c)", "relative_intensity": 10, "raman_active": true, "kinetic_energy": "Mg 59%, P 36%", "motion": "stretches Mg–P"}, {"frequency_cm-1": 329, "symmetry": "B1 (∥ a)", "relative_intensity": 100, "raman_active": true, "kinetic_energy": "Mg 61%, P 38%", "motion": "stretches Mg–P"}, {"frequency_cm-1": 330, "symmetry": "A2", "relative_intensity": null, "raman_active": true, "kinetic_energy": "Mg 62%, P 38%", "motion": "stretches Mg–P"}]}, "structure": {"cell": {"a": 4.321, "b": 16.373, "c": 7.532}, "sites": [["Sr", "4a", 0, 0.0386, 0], ["Sr", "4a", 0, 0.2038, 0.3342], ["Mg", "4a", 0, 0.4052, 0.1474], ["P", "4a", 0, 0.1706, 0.7289], ["P", "4a", 0, 0.4415, 0.7992]], "relaxed_in": "r²SCAN+rVV10", "starting_structure": "a calculated one, made by putting other elements into a structure from the Materials Project or the Crystallography Open Database and relaxing it with the learned potential PET-OMat"}, "ground_state": {"method": "r²SCAN+rVV10", "program": "dft", "energy_above_hull_meV_per_atom": 0, "magnetic_order": "none"}, "notes_on_the_results": {"notes": ["The Born charges, as means over directions and each element's atoms, are 2.20 for Sr, 1.71 for Mg and −3.06 for P. A line's dipole needn't follow from the mean Born charges, since their principal values run from 1.59 to 2.96 for Sr."]}, "run_times": {"this_property": ["r²SCAN+rVV10 finite-difference Γ-point phonons with their ground state (10 atoms, 60 k-points): 72 s on 16 vCPUs (Intel Xeon).", "r²SCAN DFPT permittivity and Born charges with their ground state (10 atoms, 60 k-points, 300-point k-mesh for the density and further k-points of its own for the field's response): 60 s on 16 vCPUs (AMD EPYC).", "Together these used 35 vCPU-minutes."]}}